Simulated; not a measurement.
{"formula": "VRh5Zn4", "space_group": "P4/mmm", "property": "magnetocrystalline anisotropy and orbital moments", "method": {"name": "r²SCAN with spin–orbit coupling, in the projected form, by second variation, summed by tetrahedra", "program": "dft", "known_error": "On 20 ferromagnetic metals in our tests, given their measured structures and orders, it had the measured easy direction for 16 and the anisotropy constant within a factor of two for 10, but another order can reverse its sign. r²SCAN has no unique form for spins that can tilt. On 60 random magnets with small cells, in the DFT code but with smearing, older PAW data and coarser k-meshes, the spin–orbit part in its multicollinear form, which we trust less, differed from the projected form's by a median of 21%, and had the other sign for 6. In the projected form, second variation came within 10% of self-consistent runs for 56 of the 58 of those that had both."}, "notes": ["The anisotropy is for 0 K, and includes the dipolar energy. We haven't tested the orbital moments against measurements.", "An element's sites are numbered as they come in the structure.", "The remaining notes are on the crystal's structure and ground state.", "r²SCAN can give a metal moments that are too large, or that the real one lacks, and can choose the wrong order."], "caution": "The crystal's structure or ground state is in some doubt; see the notes after the results.", "structure": {"cell": {"a": 2.991, "c": 14.919}, "sites": [["V", "1a", 0, 0, 0], ["Rh", "1d", 0.5, 0.5, 0.5], ["Rh", "2h", 0.5, 0.5, 0.0981], ["Rh", "2h", 0.5, 0.5, 0.3001], ["Zn", "2g", 0, 0, 0.2038], ["Zn", "2g", 0, 0, 0.4009]], "relaxed_in": "r²SCAN", "starting_structure": "a calculated one from the Open Quantum Materials Database"}, "values": {"anisotropy_constant_MJ_per_m3": 0.12, "anisotropy_energy_meV_per_magnetic_atom": 0.1, "easy_axis": "c", "direction_is_clear_of_the_k_point_error": true, "spin_magnetisation_T": 0.07, "orbital_moments_μB": {"spins along c": {"V": 0.014, "Rh1": 0.001, "Rh2": -0.007}, "spins along a": {"V": 0.007, "Rh1": 0.002, "Rh2": -0.009}}}, "ground_state": {"method": "r²SCAN", "program": "dft", "energy_above_hull_meV_per_atom": 41, "magnetic_order": "ferromagnetic", "kind_of_order_is_decided_in_this_method": false}, "notes_on_the_results": {"notes": ["Spin–orbit coupling is added to the collinear state by second variation. In r²SCAN the spin moments within atomic spheres are V 0.77 μB.", "The easy axis is c. Spins at right angles to it, along a, cost 0.102 meV per magnetic atom more, so K = 0.123 MJ/m³, to within about 0.011 from the k-points and how they are summed.", "In meV per magnetic atom, the energy along a less that along c is made of +0.113 from spin–orbit coupling in second variation with smearing, −0.002 from removing the smearing and −0.008 from the dipolar fields between the atoms (without a sample's shape). Half the change in each element's spin–orbit energy is V +0.001, Rh +0.111, Zn −0.001. That splits what two elements cause together equally between them, and would add up to the first part if second order were exact.", "Orbital moments are means over a site's atoms, projected on orthogonalised (Löwdin) atomic orbitals, in second variation, and positive where parallel to the atom's spin.", "The anisotropy field 2|K|/M would be 4.3 T and the hardness 5.47, but no field, magnetic hardness or energy product is given as a value where μ₀M is under 0.2 T.", "The dipolar part is summed over the spin density of the run without spin–orbit coupling. It leaves out each atom's field on itself, taking an atom to be all the points that lie nearest to it.", "In its projected form, r²SCAN sees the spin density only along the direction that is being tested, so a tilt of the spins away from that direction has no exchange field.", "The finest k-mesh has 4,056 points. The directions' energies are summed on it by tetrahedra, which have no smearing but converge more slowly with the k-mesh. The density, the spin and orbital moments and the elements' shares have a Gaussian smearing of 0.1 eV. The PAW data and the cutoff, of 495 eV, are the defaults of the DFT code.", "The remaining notes are on the crystal's structure and ground state.", "The magnetic order is undecided, since the lowest states are too close to rank with confidence."]}, "run_times": {"this_property": ["r²SCAN single point (10 atoms, 507 k-points, spin-polarised): 24 s on 4 vCPUs (Intel Xeon).", "NumPy and SciPy, dipolar sum over the spin density: 5 s on 4 vCPUs (Intel Xeon).", "r²SCAN single point with force-theorem magnetic anisotropy, continued from the converged state (10 atoms, 507 k-points, 4,056-point k-mesh for the non-self-consistent bands, spin-polarised): 3.5 min on 4 vCPUs (Intel Xeon).", "Together these used 16 vCPU-minutes."]}}